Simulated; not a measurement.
{"formula": "K2AgEuCl6", "space_group": "R-3m", "property": "magnetic ground state among collinear orders", "method": {"name": "r²SCAN+rVV10", "program": "dft", "known_error": "On compounds whose moments are Eu's in our tests, it told rightly whether a magnet has a net moment or is an antiferromagnet in 40 of 65, gave a net moment to 25 of the 51 antiferromagnets, and gave moments to all 6 that have no magnetic order. Its competing phases and elements may have used any of our builds. Put on one zero, their energies agreed within 0.13 meV per atom in nine of ten, but about one magnetic run in fifty ended in another state."}, "notes": ["The moments are spins alone, and a site's is that within a sphere whose radius is about 0.4 of its atom's shortest bond.", "The polarisation is averaged over about 0.1 eV.", "r²SCAN can make the volume of a compound of divalent Eu 5% too small. It also binds trivalent Eu too weakly, by about 0.6 eV for each Eu atom beyond its usual error, in our test against measurement."], "caution": "Some of these results are doubtful; see the notes after them.", "structure": {"cell": {"a": 7.525, "c": 18.257}, "sites": [["K", "6c", 0, 0, 0.2313], ["Ag", "3a", 0, 0, 0], ["Eu", "3b", 0, 0, 0.5], ["Cl", "18h", 0.1618, 0.8382, 0.0859]], "relaxed_in": "r²SCAN+rVV10", "starting_structure": "a calculated one from the Materials Project"}, "values": {"magnetic_order": "ferromagnetic", "kind_of_order_is_decided_in_this_method": false, "net_moment_μB_per_formula_unit": 6.0, "magnetisation_T": 0.23, "site_moments_μB": {"Ag": -0.14, "Eu": 6.27, "Cl": -0.04}, "spin_polarisation_at_fermi_level_percent": 100, "whole_band_gap_of_the_insulating_spin_eV": 4.21, "list_of_orders_from_another_structure_or_filling": [{"order": "parallel spins", "energy_meV_per_magnetic_atom": 0}, {"order": "spins opposed in 1/3 of the Eu–Eu pairs at 7.48 Å", "energy_meV_per_magnetic_atom": 4.2}, {"order": "spins opposed in all of the Eu–Eu pairs at 7.48 Å", "energy_meV_per_magnetic_atom": 4.8}]}, "ground_state": {"method": "r²SCAN+rVV10", "program": "dft", "energy_above_hull_meV_per_atom": 83}, "notes_on_the_results": {"notes": ["By their coarse meshes of k-points, the list's energies can be several meV off.", "The runs in the list of orders had another structure, spin state or filling of the orbitals than the ground state, so their energies don't measure the coupling of its spins.", "The crystal's relaxation began in space group Fm-3m with 10 atoms in the primitive cell, and didn't keep that symmetry.", "Its Eu has a moment of about 6 μB, which marks it as trivalent, or nearly so. The real trivalent ion has no moment in its ground state, since its orbital moment, which is left out here, cancels its spin. r²SCAN+rVV10 also puts its one empty majority-spin 4f level at or just above the Fermi level, which closes any real gap or makes it far too narrow.", "The magnetic order is undecided, since the lowest states are too close to rank with confidence. One of them has opposed spins and no net moment, and the values are for another.", "This is the lowest state found from ten collinear starts. The list's distances and energies, per Eu, are from rougher runs with fewer k-points, on one structure close to the final one. With the two compared states relaxed and with the full k-points, the best other state lies 0.7 meV per Eu higher.", "The starting structure's symmetry leaves electrons in a partly filled degenerate level, so strains that split it were tried too, and led to this state.", "Parallel spins gain 78 meV per Eu on leaving the crystal's symmetry, under which the electrons share a degenerate level's orbitals equally. That comes from filling some of those orbitals rather than others, together with the distortion, and mostly from the filling if the atoms hardly move.", "It is a half-metal, with its gap in the minority spin. r²SCAN puts europium's filled 4f states too high, which often closes a gap, and then makes its magnetic order and spin polarisation unreliable. In that functional the crystal's electrons nearly fill whole bands, so the real one may well be a semiconductor.", "r²SCAN+rVV10 can choose the wrong magnetic order in a metal."]}}